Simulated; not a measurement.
{"formula": "MgSi", "space_group": "P-1", "property": "band gap", "method": {"name": "HSE06, without phonons or spin–orbit coupling", "program": "dft", "known_error": "In our tests HSE06 closed several narrow gaps, of up to 0.3 eV, and an optical one of 0.75 eV. A zero can also be false where the real crystal has a lower symmetry."}, "caution": "The crystal's structure or ground state is in some doubt; see the notes after the results.", "structure": {"cell": {"a": 4.318, "b": 6.26, "c": 8.928, "alpha": 76.51, "beta": 89.85, "gamma": 74.04}, "sites": [["Mg", "2i", 0.0818, 0.4183, 0.3313], ["Mg", "2i", 0.1676, 0.2138, 0.0105], ["Mg", "2i", 0.2671, 0.0078, 0.6677], ["Si", "2i", 0.3157, 0.788, 0.1972], ["Si", "2i", 0.3576, 0.7055, 0.4724], ["Si", "2i", 0.4214, 0.5722, 0.8657]], "relaxed_in": "r²SCAN", "starting_structure": "a calculated one from the Alexandria database"}, "values": {"band_gap_eV": 0.0}, "ground_state": {"method": "r²SCAN", "program": "dft", "energy_above_hull_meV_per_atom": 148, "band_gap_eV": 0.0, "magnetic_order": "none"}, "notes_on_the_results": {"notes": ["The remaining notes are on the crystal's structure and ground state.", "Another structure of this formula, one built by analogy with a form of SrSi, in space group Pnma, lies 33 meV per atom below the crystal."]}, "run_times": {"this_property": ["HSE06 single point with band energies (12 atoms, 84 k-points, bands at 12 k-points): 13 s on 16 vCPUs (AMD EPYC)."]}}